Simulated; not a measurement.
{"material": "amorphous Si₆₈B₃₂ oxide", "family": "silicate glasses and oxynitrides", "design": {"base": "Si", "second": "B", "second_percent": 32, "third": null, "third_percent": 0, "fourth": null, "fourth_percent": 0, "nitrogen": 0}, "nominal_atomic_percent": {"B": 11.27, "O": 64.79, "Si": 23.94}, "method": "One cell of this glass, which learned potentials quenched from the melt and DFT then relaxed. One cell's values scatter about the glass's. Springs kept the hot anions from pairing. So fast a quench leaves more disorder than a real glass has, and the composition may really crystallise or unmix. VASP then calculated the cells in r²SCAN+rVV10 at one k-point, without spin. A cell counts as relaxed if no force is over 0.15 eV/Å. A learned potential proposes how the ions follow a strain or a field, and directions in which it slides are pinned. That can leave one cell's modulus a fifth too high. The moduli are Voigt's averages, an upper bound. Neighbours are counted within 1.32 times the cation's usual distance to its three nearest anions, and their means are over the cations. The mean bond length averages each kind of bond's median. The formation energy is from the elements' crystals and molecules, whose runs had their own cutoff and k-meshes, with no correction. The electrons' responses are plain r²SCAN's. The spectrum is of independent electrons on a finer mesh, with the empty bands raised by HSE06's shift. Tauc's line is fitted where α is 30,000 to 200,000 per cm, and no gap is given where it ends well below the cells' lowest transitions. The index is at 633 nm, from ε∞ in a finite field, with that spectrum's dispersion.", "check_against_measurements": {"summary": "Against measurements on dense films and bulk glasses of oxides and oxynitrides, this method's mean error, and its root-mean-square error in a change, were: density 1% low and 5% (45 cases); Young's modulus 18% low and 21% (29 cases); index 1% high and 3% (34 cases); dielectric constant κ 3% low and 37% (76 cases); Tauc gap 13% low and 23% (31 cases, and 1 with no value). Over amorphous materials of all sorts, they were 1% high and 2% for 50 bond lengths, and 1% high and 13% for 53 coordination numbers. No formation energy or thermal conductivity was compared.", "properties": {"density": {"bar": "met", "least_change_taken_as_resolved": "12%"}, "Young's modulus": {"bar": "missed, with an error in a change of 21% (23% among films), against a bar of 11% and 64% for predicting no change", "least_change_taken_as_resolved": "26%"}, "refractive index": {"bar": "missed, with an error in a change of 4.1% among films, against a bar of 3.5% and 19% for predicting no change", "least_change_taken_as_resolved": "7%"}, "dielectric constant κ": {"bar": "missed, with an error in a change of 37% (45% among films), against a bar of 15% and 90% for predicting no change", "least_change_taken_as_resolved": "57%"}, "Tauc gap": {"bar": "missed, with an error in a change of 23%, against a bar of 9% and 39% for predicting no change", "least_change_taken_as_resolved": "26%"}, "mean bond length": {"bar": "missed, with an error in a change of 2.7% among films, against a bar of 2% and 22% for predicting no change", "least_change_taken_as_resolved": "4%"}, "mean coordination number": {"bar": "missed, with an error in a change of 13% (15% among films), against a bar of 10% and 69% for predicting no change", "least_change_taken_as_resolved": "17%"}}}, "atoms_in_the_cell": {"B": 10, "O": 63, "Si": 24}, "density_g_per_cm3": 2.083, "youngs_modulus_gpa": 41.664, "mean_coordination": 3.706, "mean_bond_length_angstrom": 1.561, "formation_energy_ev_per_atom": -2.819, "static_dielectric_constant": 3.446, "refractive_index": 1.447, "tauc_gap_ev": 8.261, "bulk_modulus_gpa": 26.184, "shear_modulus_gpa": 16.871, "electronic_dielectric_constant": 2.073, "hse06_gap_between_levels_at_gamma_ev": 7.227, "failures": [], "structure_from_the_learned_potential": {"cubic_cell_side_angstrom": 11.276, "positions_angstrom": {"B": [[4.488, 4.202, 2.029], [5.742, 7.612, 2.962], [0.934, 5.803, 2.036], [6.721, 6.589, 6.58], [5.113, 0.951, 10.734], [1.671, 1.47, 8.208], [2.554, 5.325, 6.299], [11.104, 10.243, 1.242], [4.22, 7.89, 2.019], [0.573, 6.552, 6.048]], "O": [[5.06, 7.907, 7.878], [8.276, 2.944, 5.748], [7.245, 7.827, 9.239], [11.203, 8.903, 4.312], [7.97, 2.95, 3.218], [1.924, 10.114, 5.597], [5.178, 0.299, 9.536], [7.457, 3.061, 0.673], [3.285, 6.204, 7.034], [10.819, 9.987, 6.709], [6.486, 10.141, 7.877], [8.559, 0.828, 1.558], [3.864, 8.408, 5.593], [4.381, 10.944, 4.979], [1.409, 8.053, 10.583], [8.9, 3.018, 8.645], [5.694, 3.853, 2.547], [0.805, 2.535, 8.158], [5.62, 6.433, 5.769], [10.674, 2.097, 10.307], [4.726, 6.702, 2.596], [10.966, 4.548, 9.323], [6.893, 5.705, 7.622], [1.19, 5.385, 6.381], [1.608, 5.89, 0.857], [0.92, 10.568, 0.422], [0.772, 6.961, 2.766], [6.088, 0.806, 0.409], [0.418, 4.617, 2.447], [6.94, 7.39, 3.491], [3.387, 4.0, 2.812], [6.045, 5.659, 10.183], [10.419, 3.837, 4.642], [11.114, 9.691, 9.315], [10.689, 10.89, 2.345], [6.511, 1.246, 4.64], [7.867, 5.308, 2.129], [4.377, 4.613, 0.737], [3.87, 10.347, 7.457], [9.088, 0.862, 4.14], [1.513, 2.851, 4.12], [9.444, 7.185, 3.086], [9.592, 4.881, 7.008], [8.198, 1.103, 10.269], [8.271, 5.455, 4.781], [10.712, 2.215, 2.567], [10.512, 9.111, 0.666], [1.818, 3.2, 10.483], [5.351, 1.125, 6.95], [0.998, 7.787, 6.467], [8.626, 5.543, 9.481], [5.187, 8.798, 2.458], [1.227, 0.209, 8.019], [4.126, 3.994, 9.507], [4.055, 2.217, 4.765], [10.856, 6.477, 5.114], [9.829, 0.52, 8.321], [2.959, 1.721, 8.611], [3.182, 8.062, 1.202], [4.077, 1.81, 10.993], [7.327, 7.85, 6.641], [3.505, 6.446, 10.404], [3.168, 4.493, 5.432]], "Si": [[7.236, 3.816, 2.091], [3.258, 2.685, 9.901], [4.535, 5.198, 10.524], [9.505, 4.521, 8.586], [7.937, 1.963, 4.499], [10.866, 7.41, 3.781], [0.592, 9.215, 5.758], [0.127, 3.381, 3.451], [2.414, 7.094, 0.129], [11.042, 10.761, 8.102], [8.131, 6.301, 3.39], [5.067, 1.099, 5.332], [4.418, 7.224, 6.547], [9.394, 1.666, 9.372], [7.578, 1.44, 0.44], [9.763, 0.901, 2.651], [5.189, 11.155, 7.987], [0.445, 3.157, 9.635], [7.185, 6.189, 9.17], [3.043, 3.37, 4.272], [9.171, 4.306, 5.548], [3.5, 9.96, 5.912], [0.4, 9.289, 10.761], [6.576, 8.543, 7.933]]}}, "structure_relaxed_by_dft": {"cubic_cell_side_angstrom": 11.258, "positions_angstrom": {"B": [[4.48, 4.209, 2.034], [5.7, 7.604, 2.991], [0.928, 5.79, 2.008], [6.722, 6.553, 6.562], [5.108, 0.935, 10.724], [1.67, 1.448, 8.204], [2.538, 5.315, 6.304], [11.084, 10.224, 1.23], [4.18, 7.887, 2.035], [0.561, 6.546, 6.038]], "O": [[5.063, 7.892, 7.867], [8.271, 2.95, 5.752], [7.252, 7.819, 9.219], [11.193, 8.897, 4.286], [7.965, 2.949, 3.221], [1.93, 10.102, 5.58], [5.18, 0.28, 9.528], [7.444, 3.055, 0.678], [3.267, 6.199, 7.042], [10.792, 9.99, 6.675], [6.489, 10.125, 7.845], [8.545, 0.82, 1.561], [3.862, 8.382, 5.583], [4.4, 10.915, 4.978], [1.41, 8.041, 10.536], [8.892, 3.033, 8.63], [5.689, 3.865, 2.554], [0.804, 2.517, 8.147], [5.604, 6.39, 5.771], [10.653, 2.103, 10.294], [4.697, 6.686, 2.59], [10.975, 4.551, 9.303], [6.903, 5.686, 7.617], [1.17, 5.375, 6.386], [1.61, 5.879, 0.831], [0.89, 10.565, 0.371], [0.755, 6.951, 2.733], [6.078, 0.789, 0.427], [0.417, 4.605, 2.425], [6.906, 7.381, 3.498], [3.381, 4.008, 2.821], [6.056, 5.644, 10.174], [10.396, 3.845, 4.617], [11.042, 9.651, 9.285], [10.676, 10.867, 2.338], [6.507, 1.25, 4.631], [7.863, 5.305, 2.133], [4.372, 4.604, 0.735], [3.867, 10.324, 7.451], [9.085, 0.862, 4.145], [1.506, 2.848, 4.115], [9.411, 7.197, 3.08], [9.597, 4.898, 6.994], [8.176, 1.113, 10.252], [8.248, 5.468, 4.791], [10.691, 2.21, 2.553], [10.506, 9.064, 0.674], [1.828, 3.189, 10.466], [5.347, 1.13, 6.946], [0.982, 7.784, 6.452], [8.643, 5.551, 9.478], [5.115, 8.8, 2.536], [1.22, 0.184, 8.041], [4.14, 3.979, 9.483], [4.04, 2.206, 4.766], [10.839, 6.469, 5.084], [9.807, 0.529, 8.306], [2.964, 1.71, 8.592], [3.17, 8.056, 1.183], [4.073, 1.799, 10.977], [7.317, 7.823, 6.615], [3.517, 6.435, 10.372], [3.154, 4.487, 5.434]], "Si": [[7.228, 3.815, 2.095], [3.265, 2.676, 9.88], [4.543, 5.182, 10.505], [9.512, 4.532, 8.571], [7.934, 1.965, 4.504], [10.843, 7.408, 3.756], [0.59, 9.214, 5.735], [0.127, 3.376, 3.434], [2.416, 7.084, 0.103], [11.007, 10.737, 8.085], [8.107, 6.306, 3.391], [5.066, 1.1, 5.327], [4.411, 7.201, 6.546], [9.373, 1.675, 9.357], [7.563, 1.433, 0.448], [9.75, 0.893, 2.651], [5.189, 11.136, 7.976], [0.454, 3.152, 9.621], [7.195, 6.179, 9.164], [3.036, 3.366, 4.274], [9.162, 4.314, 5.541], [3.505, 9.936, 5.902], [0.379, 9.258, 10.722], [6.58, 8.528, 7.911]]}}, "run_times": ["melt and quench on the learned potential PET-MAD-S 1.6, 6 runs (97 to 102 atoms): 2,838 to 7,536 s each on 4 vCPUs (AMD EPYC, Intel Xeon).", "r²SCAN+rVV10 relaxation in VASP, 6 runs (97 to 102 atoms): 224 to 1,117 s each on 16 vCPUs (AMD EPYC, Intel Xeon).", "r²SCAN response to a field in VASP, 4 runs (97 to 102 atoms): 716 to 1,279 s each on 16 vCPUs (AMD EPYC, Intel Xeon).", "r²SCAN+rVV10 force constants in VASP, 4 runs (97 to 102 atoms): 377 to 779 s each on 16 vCPUs (AMD EPYC, Intel Xeon).", "r²SCAN+rVV10 elastic constants in VASP, 6 runs (97 to 102 atoms): 709 to 1,104 s each on 16 vCPUs (AMD EPYC, Intel Xeon).", "HSE06 levels in VASP, 4 runs (97 to 102 atoms): 144 to 156 s each on 16 vCPUs (AMD EPYC, Intel Xeon).", "r²SCAN optical spectrum in VASP, 4 runs (97 to 102 atoms): 311 to 654 s each on 16 vCPUs (AMD EPYC, Intel Xeon).", "r²SCAN response to a field in VASP (again, by damped steps, as the Born charges had missed their sum rule) (102 atoms): 1,024 s on 16 vCPUs (Intel Xeon)."]}